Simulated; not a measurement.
{"formula": "C7H4EuO5P", "space_group": "Pna2_1", "property": "spontaneous polarisation and its reversal", "method": {"name": "r²SCAN+rVV10, with a search for a non-polar structure from which the Berry phase could be followed, at 0 K", "program": "The DFT code, with our own scripts for that search", "known_error": "The error of these figures isn't known, since our tests against measurement counted no such run."}, "notes": ["References were sought only in the crystal's primitive cell. An antipolar order that needs a larger cell wasn't tried, and could lie far lower, even below the crystal.", "The remaining notes are on the crystal's structure and ground state.", "r²SCAN puts Eu's filled 4f levels too high, which narrows the gap of a compound of divalent Eu or closes it, and its volume can be 5% too small. It also binds trivalent Eu too weakly, by about 0.6 eV for each Eu atom beyond its usual error, in our test against measurement.", "Beside the open 4f shell of trivalent Ce, Eu or Yb, the gap in r²SCAN+rVV10 usually opens at the 4f levels, and was 4 to 8 times too narrow in our tests on five oxides.", "r²SCAN+rVV10 can choose the wrong magnetic order, or give one to a crystal that really has none."], "caution": "The crystal's structure or ground state is in some doubt; see the notes after the results.", "structure": {"cell": {"a": 20.193, "b": 5.594, "c": 7.064}, "sites": [["Eu", "4a", 0.0263, 0.141, -0.0171], ["H", "4a", 0.1483, 0.8923, 0.3987], ["H", "4a", 0.1822, 0.6176, 0.5632], ["H", "4a", 0.1964, 0.0455, 0.0535], ["H", "4a", 0.2307, 0.3191, 0.9041], ["C", "4a", 0.133, 0.6368, 0.9793], ["C", "4a", 0.1573, 0.2606, 0.4815], ["C", "4a", 0.1822, 0.0341, 0.4384], ["C", "4a", 0.2013, 0.4442, 0.524], ["C", "4a", 0.2062, 0.677, 0.9812], ["C", "4a", 0.2309, 0.9036, 0.0206], ["C", "4a", 0.2502, 0.4922, 0.9412], ["P", "4a", 0.0692, 0.3024, 0.4832], ["O", "4a", 0.0414, 0.1598, 0.6525], ["O", "4a", 0.042, 0.1679, 0.3095], ["O", "4a", 0.0537, 0.5671, 0.4877], ["O", "4a", 0.1115, 0.4251, 0.9692], ["O", "4a", 0.0968, 0.8197, 0.9884]], "relaxed_in": "r²SCAN+rVV10", "starting_structure": "a measured one from the Crystallography Open Database"}, "values": {"spontaneous_polarisation_μC_per_cm2": null, "switching_barrier_upper_bound_meV_per_atom": null, "polar_well_depth_upper_bound_meV_per_atom": null, "ideal_switching_field_upper_bound_MV_per_cm": null}, "ground_state": {"method": "r²SCAN+rVV10", "program": "dft", "energy_above_hull_meV_per_atom": 197, "magnetic_order": "ferromagnetic", "kind_of_order_is_decided_in_this_method": false}, "notes_on_the_results": {"notes": ["This run failed a check, so its figures are only in these notes, as calculated, and aren't given as values. In r²SCAN+rVV10 the crystal's own gap is only 0.12 eV, under our limit of 0.15 eV, below which a Berry phase may not be converged.", "No polarisation or barrier is given. The reference is a non-polar structure halfway to the reversed crystal, but it came out with no gap, or nearly none, which in a magnet may be a failing of the calculation. Each atom is taken straight to a nearby place of its kind in the reversed copy, so routes on which a group turns far, and most on which layers slide, aren't tried.", "Relaxed with its symmetry held, the reference has space group Pnma, and came out 6.6 meV per atom above the crystal.", "With its own axes and origin, it has a = 19.974 Å, b = 6.914 Å and c = 5.768 Å, with Eu at 4c (0.0215, 0.25, 0.1472), H at 4c (0.1878, 0.25, 0.0452), H at 4c (0.2252, 0.25, 0.323), H at 4c (0.3115, 0.25, 0.1214), H at 4c (0.3487, 0.25, 0.3963), C at 4c (0.1256, 0.25, 0.6397), C at 4c (0.1997, 0.25, 0.6801), C at 4c (0.2239, 0.25, 0.9055), C at 4c (0.2448, 0.25, 0.4965), C at 4c (0.2924, 0.25, 0.9472), C at 4c (0.3131, 0.25, 0.538), C at 4c (0.3376, 0.25, 0.7642), P at 4c (0.4269, 0.25, 0.7993), O at 4c (0.0884, 0.25, 0.8155), O at 4c (0.105, 0.25, 0.4325), O at 4c (0.4438, 0.25, 0.0554) and O at 8d (0.0465, 0.5757, 0.1601).", "This reference did relax, but we give no depth for the polar well where a calculation on its route failed or is in doubt.", "The remaining notes are on the crystal's structure and ground state.", "The crystal's relaxation moved far from the starting structure.", "Its Eu has a moment of about 6 μB, which marks it as trivalent, or nearly so. The real trivalent ion has no moment in its ground state, since its orbital moment, which is left out here, cancels its spin. r²SCAN+rVV10 also puts its one empty majority-spin 4f level at or just above the Fermi level, which closes any real gap or makes it far too narrow.", "The magnetic order is undecided, since the lowest states are too close to rank with confidence."]}, "run_times": {"this_property": ["r²SCAN+rVV10 relaxation, 2 runs (72 atoms, spin-polarised): 64 s (48 k-points, 2 steps) and 79 s (24 k-points, 8 steps) on 16 vCPUs (Intel Xeon).", "r²SCAN+rVV10 single point (72 atoms, 112 k-points, spin-polarised): 2.8 min on 16 vCPUs (Intel Xeon).", "Together these used 82 vCPU-minutes."]}}